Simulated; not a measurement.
{"formula": "Ga2AsP", "space_group": "P-4m2", "property": "point defect", "of": {"defect": "As vacancy"}, "method": {"name": "DD-RSH-CAM supercell at one k-point, with the atoms held where r²SCAN left them after a search in PBEsol, and corrected for its size", "program": "VASP 6.6.1, with our DFT code for the band gap and the permittivities, and pydefect 0.10.1 for the correction", "known_error": "Seven anion vacancies' levels were 0.2 eV from measured ones on average."}, "notes": ["The remaining notes are on the crystal's structure and ground state.", "The gap in r²SCAN is typically 20 to 30% too narrow, by our tests."], "caution": "Some of these results are doubtful; see the notes after them.", "values": {"host_band_gap_eV": 1.9, "stable_charges": [1, -1], "transition_levels": [{"charges": "+1/-1", "above_valence_band_eV": 0.81, "below_conduction_band_eV": 1.09}]}, "structure": {"cell": {"a": 3.929, "c": 5.559}, "sites": [["Ga", "2g", 0, 0.5, 0.2585], ["As", "1a", 0, 0, 0], ["P", "1c", 0.5, 0.5, 0.5]], "relaxed_in": "r²SCAN", "starting_structure": "an ordered model of a disordered alloy, made by putting other elements into a structure from the Materials Project or the Crystallography Open Database and relaxing it with the learned potential PET-OMat"}, "ground_state": {"method": "r²SCAN", "program": "our DFT code", "energy_above_hull_meV_per_atom": 8, "magnetic_order": "none"}, "notes_on_the_results": {"notes": ["Charges from +3 to −3 were calculated, in a supercell of 48 atoms whose images lie 10.4 Å apart. There, at one mean-value k-point, away from Γ, VASP relaxed 19 defect structures with PBEsol, and then, with r²SCAN, the best at each charge that the defect held. A relaxation stops, often at its first step in the second functional, once it is predicted to gain under 4 meV more in the first or 8 meV in the second, and that gain is counted. One that runs out of steps may have up to 50 meV left. The size correction (after Kumagai and Oba) uses a static permittivity of 12.3.", "VASP then ran DD-RSH-CAM on seven of the defect's structures and on the perfect cell, with the atoms held. Those are the states that were stable in r²SCAN or might become so, and the hybrid hasn't tested any other charge. The valence-band top is the perfect cell's highest level, moved by r²SCAN's step from its k-point to the true top, and the gap of 1.9 eV is DD-RSH-CAM's by our DFT code. DD-RSH-CAM's share of exact exchange falls from 100% at short range to 10% at long range, which is the inverse of the crystal's electronic permittivity, and is half way between at 0.4 Å.", "As the Fermi level rises through the gap, the defect's charge goes from +1 to −1. (+1/−1) lies 0.81 eV above the valence-band top and 1.09 eV below the conduction-band bottom. It takes more than one electron at once (negative U), and there the charge 0 lies 0.16 eV higher.", "Counting from the valence-band top, the study from r²SCAN's energies, in HSE06's gap of 1.9 eV, has (+1/−1) at 0.70 eV; (−1/−2) at 1.81 eV; (−2/−3) at 1.85 eV. That puts (+1/−1) 1.20 eV, (−1/−2) 0.08 eV and (−2/−3) 0.05 eV below HSE06's conduction-band bottom.", "At a charge of +1, its 4 nearest Ga (at first 2.43 Å away) move by up to 0.4 Å outwards and 0.4 Å inwards. At a charge of −1, its 4 nearest Ga (at first 2.43 Å away) move about 0.35 Å inwards.", "Another form of this crystal is 4 meV per atom lower, so this one may be unstable to a distortion that this supercell can't hold."]}, "run_times": {"this_property": ["Our DFT code, r²SCAN DFPT permittivity and Born charges with their ground state (4 atoms, 245 k-points, 1,183-point k-mesh for the density and further k-points of its own for the field's response): 43 s on 4 vCPUs (AMD EPYC).", "Our DFT code, RPA@r²SCAN dielectric matrix at one q-point with its ground state (4 atoms, 4 k-points, 770 empty bands, 150 eV screening cutoff): 8 s on 4 vCPUs (AMD EPYC).", "Our DFT code, DD-RSH-CAM single point (4 atoms, 108 k-points): 12 s on 16 vCPUs (AMD EPYC).", "Our DFT code, DD-RSH-CAM's screened stand-in single point with band energies (4 atoms, 108 k-points, bands at 1 k-point): 18 s on 16 vCPUs (AMD EPYC).", "Our DFT code, r²SCAN single point (4 atoms, 96 k-points): 5 s on 4 vCPUs (AMD EPYC).", "Our DFT code, HSE06 single point with band energies (4 atoms, 108 k-points, bands at 1 k-point): 13 s on 16 vCPUs (AMD EPYC).", "Our DFT code, r²SCAN single point with band energies (4 atoms, 216 k-points, bands at 4 k-points): 7 s on 4 vCPUs (AMD EPYC).", "Our DFT code, r²SCAN DFPT Γ-point phonons, permittivity and Born charges with their ground state (4 atoms, 245 k-points, 1,183-point k-mesh for the density and further k-points of its own for the field's response): 41 s on 4 vCPUs (AMD EPYC).", "pydefect, finite-size charge corrections, 28 runs: 2 to 3 s each on 4 vCPUs, summing to 58 s.", "Its runs, timed or not, include those on the perfect crystal, and the semilocal search for the defect's structures."]}}